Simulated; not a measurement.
{"formula": "Cu6Zn3As4S12", "space_group": "R3", "property": "point defect", "of": {"defect": "Se on As's site", "site": ["As", "9b", 0.1629, 0.1168, 0.9969]}, "method": {"name": "HSE06 supercell at one k-point, with the atoms held where r²SCAN left them after a search in PBEsol, and corrected for its size", "program": "VASP 6.6.1, with our DFT code for the band gap and the permittivities, and pydefect 0.10.1 for the correction", "known_error": "Twenty donors' levels were 0.13 eV from measured ones on average, but the eight deeper than 0.1 eV were 0.3 off and the worst 1.2."}, "notes": ["Only the nearest neighbours are listed, so longer bonds may be left out.", "The remaining notes are on the crystal's structure and ground state.", "r²SCAN puts Cu's and Ag's filled d levels too high, so such a compound's gap is typically 0.6 to 1.1 eV too narrow, and can close."], "caution": "Some of these results are doubtful; see the notes after them.", "values": {"host_band_gap_eV": 1.64, "stable_charges": [1, 0, -1, -3], "transition_levels": [{"charges": "+1/0", "above_valence_band_eV": 0.28, "below_conduction_band_eV": 1.36}, {"charges": "0/-1", "above_valence_band_eV": 0.64, "below_conduction_band_eV": 0.99}, {"charges": "-1/-3", "above_valence_band_eV": 1.47, "below_conduction_band_eV": 0.17}]}, "structure": {"cell": {"a": 13.43, "c": 9.141}, "sites": [["Cu", "9b", 0.037, 0.592, 0], ["Cu", "9b", 0.0526, 0.1674, 0.6776], ["Zn", "9b", 0.1067, 0.3584, 0.9963], ["As", "3a", 0, 0, 0.3121], ["As", "9b", 0.1629, 0.1168, 0.9969], ["S", "9b", 0.0311, 0.5977, 0.7501], ["S", "9b", 0.0453, 0.1694, 0.4274], ["S", "9b", 0.1052, 0.3551, 0.7393], ["S", "9b", 0.1921, 0.1317, 0.7541]], "relaxed_in": "r²SCAN", "starting_structure": "a calculated one from the Materials Cloud three-dimensional crystals database, as copied in the data set Massive Atomic Diversity"}, "ground_state": {"method": "r²SCAN", "program": "our DFT code", "energy_above_hull_meV_per_atom": 32, "magnetic_order": "none"}, "notes_on_the_results": {"notes": ["Charges from +1 to −3 were calculated, in a supercell of 50 atoms whose images lie 9.9 Å apart. There, at one mean-value k-point, away from Γ, VASP relaxed 20 defect structures with PBEsol, and then, with r²SCAN, the best at each charge that the defect held. A relaxation stops, often at its first step in the second functional, once it is predicted to gain under 4 meV more in the first or 8 meV in the second, and that gain is counted. One that runs out of steps may have up to 50 meV left. The size correction (after Kumagai and Oba) uses a static permittivity of 12.1 to 12.3 by axis. Of two sites it is on the one that is lowest at a charge of +1, by 0.11 eV in PBEsol. Its other charges were started only there, and on another site its levels may differ.", "VASP then ran HSE06 on five of the defect's structures and on the perfect cell, with the atoms held. Those are the states that were stable in r²SCAN or might become so, and the hybrid hasn't tested any other charge. The valence-band top is the perfect cell's highest level, moved by r²SCAN's step from its k-point to the true top, and the gap of 1.6 eV is HSE06's by our DFT code.", "As the Fermi level rises through the gap, the defect's charge goes from +1 to 0, then −1, then −3. (+1/0) lies 0.28 eV above the valence-band top and 1.36 eV below the conduction-band bottom. (0/−1) lies 0.64 eV above the valence-band top and 0.99 eV below the conduction-band bottom. (−1/−3) lies 1.47 eV above the valence-band top and 0.17 eV below the conduction-band bottom. It takes more than one electron at once (negative U), and there the charge −2 lies 0.14 eV higher.", "Counting from the valence-band top, the study from r²SCAN's energies, in the same gap, has (+1/0) at 0.36 eV; (0/−1) at 0.76 eV; (−1/−3) at 1.34 eV.", "At a charge of +1, it has 3 S at 2.24 to 2.42 Å, where As had 3 S at 2.25 to 2.36 Å. At a charge of 0, with one unpaired electron and 62% of the atoms' spin on one Se and one S, it has 2 S at 2.25 to 2.29 Å, where As had 3 S at 2.25 to 2.36 Å (of which 1 S is now 2.87 Å away), and lies 0.4 Å off the site. At a charge of −1, it has 2 S at 2.28 Å, where As had 3 S at 2.25 to 2.36 Å (of which 1 S is now 3.16 Å away), and lies 0.6 Å off the site. At a charge of −3, it has 1 S at 2.25 Å and 2 As at 2.61 to 2.66 Å, where As had 3 S at 2.25 to 2.36 Å (of which 2 S are now 3.06 to 3.12 Å away), and lies 0.8 Å off the site.", "That near the conduction-band bottom, and at so high a charge, (−1/−3) may not lie in the gap at all, given the error of the correction for the cell's size."]}, "run_times": {"this_property": ["Our DFT code, r²SCAN single point (25 atoms, 3×3×3 k-mesh): 21 s on 4 vCPUs (AMD EPYC).", "Our DFT code, HSE06 single point with band energies (25 atoms, 28 k-points, bands at 2 k-points): 4.5 min on 16 vCPUs (AMD EPYC).", "Our DFT code, r²SCAN single point with band energies (25 atoms, 54 k-points, bands at 4 k-points): 17 s on 16 vCPUs (AMD EPYC).", "Our DFT code, r²SCAN DFPT Γ-point phonons, permittivity and Born charges with their ground state (25 atoms, 4×4×4 k-mesh, further k-points of its own for the field's response): 6.5 min on 16 vCPUs (AMD EPYC).", "pydefect, finite-size charge corrections, 25 runs: 2 to 3 s each on 4 vCPUs (AMD EPYC), summing to 61 s.", "Its runs, timed or not, include those on the perfect crystal, and the semilocal search for the defect's structures."]}}